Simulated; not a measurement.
{"formula": "PtO2N2", "space_group": "R-3m", "property": "point defect", "of": {"defect": "Cl on O's site"}, "method": {"name": "DD-RSH-CAM supercell at one k-point, with the atoms held where r²SCAN+rVV10 left them after a search in PBEsol, and corrected for its size", "program": "VASP 6.6.1, with our DFT code for the band gap and the permittivities, and pydefect 0.10.1 for the correction", "known_error": "Seventeen donors' levels were 0.19 eV from measured ones on average, but the six deeper than 0.1 eV were 0.4 off and the worst 1.7."}, "notes": ["Charges from +1 to −3 were calculated, in a supercell of 65 atoms whose images lie 10.2 Å apart. There, at one mean-value k-point, away from Γ, VASP relaxed 15 defect structures with PBEsol, and then, with r²SCAN+rVV10, the best at each charge that the defect held. A relaxation stops, often at its first step in the second functional, once it is predicted to gain under 4 meV more in the first or 8 meV in the second, and that gain is counted. One that runs out of steps may have up to 50 meV left. The size correction (after Kumagai and Oba) uses a static permittivity of 2.6 to 7.6 by axis.", "Each charge's spin was chosen at a k-point that splits degenerate levels, and in PBEsol unless another came close there, so a higher one may be the true one. Only the nearest neighbours are listed, so longer bonds may be left out.", "The remaining notes are on the crystal's structure and ground state.", "In our tests on compounds of Rh, Ir, Pd, Pt or Au with oxygen or a halogen, the gap in r²SCAN+rVV10 was typically 30 to 50% narrower than HSE06's, which may itself be too wide."], "caution": "Some of these results are doubtful; see the notes after them.", "structure": {"cell": {"a": 3.134, "c": 23.612}, "sites": [["Pt", "3a", 0, 0, 0], ["O", "6c", 0, 0, 0.2942], ["N", "6c", 0, 0, 0.4768]], "relaxed_in": "r²SCAN+rVV10", "starting_structure": "a calculated one from the Alexandria database"}, "values": {"host_band_gap_eV": 4.76, "stable_charges": null, "transition_levels": [{"charges": "+1/0", "above_valence_band_eV": 2.42, "below_conduction_band_eV": 2.34}, {"charges": "0/-1", "above_valence_band_eV": null, "below_conduction_band_eV": null}]}, "ground_state": {"method": "r²SCAN+rVV10", "program": "our DFT code", "energy_above_hull_meV_per_atom": 73, "magnetic_order": "none"}, "notes_on_the_results": {"notes": ["VASP then ran DD-RSH-CAM on five of the defect's structures and on the perfect cell, with the atoms held. Those are the states that were stable in r²SCAN or might become so, and the hybrid hasn't tested any other charge. The valence-band top is the perfect cell's highest level, moved by r²SCAN's step from its k-point to the true top, and the gap of 4.8 eV is DD-RSH-CAM's by our DFT code. These values leave out spin–orbit coupling, which widens the ground state's gap by 0.02 eV. DD-RSH-CAM's share of exact exchange falls from 100% at short range to 21% at long range, which is the inverse of the crystal's electronic permittivity, and is half way between at 0.4 Å. Where a band edge is made of d levels whose shell isn't full, DD-RSH-CAM's gap can be far too wide: by 1 to 3 eV in the monoxides from MnO to NiO (Liu et al., 2020, J. Phys.: Condens. Matter 32, 015502). In our tests it is 0.7 eV too wide in TiO₂, whose shell is empty, and in LiCoO₂, whose cobalt has no moment, it is 6.5 eV where HSE06 gives 4.2.", "The study in r²SCAN has these doubts. At a charge of −1, but for the move of the conduction-band bottom to HSE06's, electrons are bound hardly more deeply than in the perfect crystal, if at all, and may lie on the host. So that charge isn't counted. Whether a charge more negative than 0 is stable isn't known, since that turns on an energy that this method can't give. The hybrid ran only on its structures, so a level beside a charge of −1 isn't settled here either.", "As the Fermi level rises through the gap, the defect's charge seems to go from +1 to 0, then −1. (+1/0) lies 2.42 eV above the valence-band top and 2.34 eV below the conduction-band bottom. (0/−1) isn't settled, and came out 3.29 eV above the valence-band top and 1.47 eV below the conduction-band bottom.", "Counting from the valence-band top, the study from r²SCAN+rVV10's energies, in HSE06's gap of 3.3 eV, has (+1/0) at 1.63 eV; (0/−1) at 2.59 eV. That puts (+1/0) 1.72 eV and (0/−1) 0.76 eV below HSE06's conduction-band bottom. Not all of that study's levels are settled.", "At a charge of +1, it has 3 Pt at 2.36 Å, where O had 3 Pt at 2.03 Å, and lies 0.5 Å off the site. At a charge of 0, with one unpaired electron and 84% of the atoms' spin on one Pt and one O, it has 3 Pt at 2.34 to 2.67 Å, where O had 3 Pt at 2.03 Å, and lies 0.8 Å off the site. At a charge of −1, with two unpaired electrons and 72% of the atoms' spin on two Pt and one O, it has 3 Pt at 2.31 to 2.69 Å, where O had 3 Pt at 2.03 Å, and lies 0.9 Å off the site.", "At a charge of −2, DD-RSH-CAM leaves a force of 1.1 eV/Å, net of any in the perfect cell, on an atom of a localised state that misses being stable by 0.01 eV, so that state might gain up to some tenths of an eV by relaxing."]}, "run_times": {"this_property": ["Our DFT code, r²SCAN DFPT permittivity and Born charges with their ground state (5 atoms, 338 k-points, further k-points of its own for the field's response): 12 s on 4 vCPUs (AMD EPYC).", "Our DFT code, RPA@r²SCAN dielectric matrix at one q-point with its ground state (5 atoms, 16 k-points, 601 empty bands, 150 eV screening cutoff): 5 s on 4 vCPUs (Intel Xeon).", "Our DFT code, DD-RSH-CAM single point (5 atoms, 169 k-points): 22 s on 16 vCPUs (Intel Xeon).", "Our DFT code, DD-RSH-CAM's screened stand-in single point with band energies, 2 runs (5 atoms, 169 k-points): 26 s (bands at 1 k-point) and 46 s (bands at 4 k-points) on 16 vCPUs (Intel Xeon).", "Our DFT code, r²SCAN single point, 2 runs (5 atoms): 5 s (169 k-points) and 7 s (722 k-points) on 4 vCPUs (AMD EPYC).", "Our DFT code, r²SCAN single point with band energies, 4 runs (5 atoms): from 5 s (169 k-points, bands at 15 k-points) to 6 s (169 k-points, bands at 42 k-points) on 4 vCPUs (AMD EPYC), summing to 22 s.", "Our DFT code, HSE06 single point with band energies (5 atoms, 169 k-points, bands at 4 k-points): 29 s on 16 vCPUs (AMD EPYC).", "Our DFT code, r²SCAN DFPT Γ-point phonons, permittivity and Born charges with their ground state (5 atoms, 338 k-points, further k-points of its own for the field's response): 12 s on 16 vCPUs (AMD EPYC).", "pydefect, finite-size charge corrections, 27 runs: 2 to 4 s each on 4 vCPUs (AMD EPYC), summing to 71 s.", "Its runs, timed or not, include those on the perfect crystal, and the semilocal search for the defect's structures."]}}